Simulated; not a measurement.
{"property": "capture of carriers at a defect's level", "host": "Hf₀.₅Zr₀.₅O₂ in hafnia's polar orthorhombic form, with Hf and Zr in alternate (001) planes", "formula": "HfZrO4", "space_group": "Pc", "defect": "W on a site of Hf next to a vacancy of Zr", "symbol": "W_Hf–v_Zr", "level": "(-1/-2)", "method": "Every value is calculated by DFT, and not measured, in our plane-wave PAW DFT code. Each is under its method's name: the screened hybrid HSE06; DD-r²SCAN, which is r²SCAN with a share of 1/ε∞ = 0.205 of unscreened exact exchange; the middle-range hybrid HISS; or plain r²SCAN, whose gap is too narrow. The cell has 144 sites, on r²SCAN's lattice, with one mean-value k-point and smooth cutoffs centred on 510 eV (HSE06 and HISS) and 540 eV (DD-r²SCAN and r²SCAN). Each charge's start came from a search of many sites, shapes and spins in r²SCAN and HSE06, on an earlier build. HSE06 relaxed those starts. To find two states that a downhill path joins, one charge's structure is then given the other charge and relaxed. Each method relaxed both states at those spins, and followed each along the line through the minima, with closed shells kept unpolarised. Lower electronic states were searched for at both minima's structures, and not at the other points. The points take a looser SCF tolerance than the default, which moved a test's energy by under 0.2 meV. Where the carrier leaves its orbital on the defect, the difference of the two curves is extended as a straight line. Levels have Kumagai and Oba's correction (Phys. Rev. B 89, 195205), and count from that method's own band edges. The ions beyond the cell are added, as a second vibration that a point charge displaces, to the relaxation energies, Huang–Rhys factors, light, barriers and cross-sections. Cross-sections follow Alkauskas, Yan and Van de Walle (Phys. Rev. B 90, 075202), on each method's anharmonic curves. All take HSE06's electron–phonon coupling with the bands within 26 meV of the edge, uncorrected for the cell's charge, and a point charge's Sommerfeld factor at HSE06's harmonic mean mass. That analysis is by our own code. There is no spin–orbit coupling, dispersion term, vibrational entropy or narrowing of the gap by vibrations.", "lab_check": {"result": "This kind missed most of the marks that were set before it was compared with measurements. Only its levels passed. The figures are HSE06's, mostly for Si, Ge and GaN, and no gate oxide or silicon nitride was checked.", "levels": "Passed in HSE06 and DD-r²SCAN, and missed in the other two. 55 of 57 were found, and missed by 0.13 eV on average (10% of the gap), and by up to 0.67. DD-r²SCAN's missed by 0.13, HISS's by 0.18 and r²SCAN's by 0.28. Differences within a host missed by 0.14 eV, which is 90% of their mean size, though those over 0.2 eV had the right sign in 93% of pairs. The only three in oxides (Ga₂O₃ and ZnO) were all about 0.4 eV too shallow (34 to 71% of their depth). HSE06's gaps of GaN and AlN are 8% too narrow, and the other hybrids' 5 to 16% too wide. Oxides' gaps may be further off.", "relaxation_energies": "Missed. 20 were too large by 0.17 eV on average (53% of the measured mean), as an offset and not a factor, and the other hybrids' were larger still. In GaN about 0.07 eV of that comes from how the measured ones are defined. Changes within a host were good to 28%, and those over 0.1 eV had the right sign in 96% of pairs. Ten phonon energies were 37% too low, largely as they leave out the ions beyond the cell.", "light": "Missed. All 16 energies were too low, by 0.45 eV on average (17%; DD-r²SCAN's missed by 12% and HISS's by 11%) and by up to 1.3 in ZnO, though changes over 0.2 eV within a host all had the right sign. Ten widths in GaN were within 11% on average, but their order was unreliable.", "cross_sections": "Missed badly. 30 of 44 got a value. The 16 that release under three times their relaxation energy were off by a median factor of 10, and by up to 10⁵. The other 14 were off by a median factor of about 6,000, and by up to 10¹⁰ or more, nearly all too low, as were all 7 at attractive centres.", "barriers": "Missed. The cross-sections' own had a value for only 11, which missed by 0.02 eV on average, or as much as their size. Of the 16 classical barriers on the curves, 8 were under 0.1 eV, and the rest were 0.12 to 2.3 eV. So a high barrier or a small cross-section here doesn't show that the real capture is slow."}, "known_error": "A random sample, of 69 levels of 25 defects, was repeated in HSE06 in a cell about twice as large, at one k-point. In gaps over 2 eV the levels moved by 0.3% of the gap on average, the relaxation energies by 1.5% of their mean and the barriers by 5% of theirs. In narrower gaps those were 1.3%, 7% and 27%, the last mostly in a few cases. Cross-sections typically moved under twofold, but at worst by over 10⁵ (in Ge). By the later, fuller set of those repeats, about one in nine distances between the minima, and one in seven Huang–Rhys factors, moved by 10% or more. Searching 26 crossings in all coordinates changed their barriers by about 20% of their mean, and lowered 5 by over 0.1 eV. In a small cell, VASP's HSE06 repeated 172 sums of the two relaxation energies to 0.3% of their mean in the wider gaps, and to 0.5% in the narrower. In one more it ended in another electronic state, and was 55% higher. A barrier that rests on an extended curve is rough. Searching 61 defects again, with three times the random moves, found a lower state at 7 of their 183 stable charges (4%).", "definitions": "Q is the mass-weighted distance along the straight line from the higher charge's minimum (x = 0) to the lower's (x = 1). A charge's relaxation energy is its energy at the other's structure above its own minimum. Its phonon energy is from the cell's curvature along Q about that minimum, and its Huang–Rhys factor counts the phonons in its relaxation. A barrier on the curves is the least classical energy at which the two states meet, with the carrier at its band's edge. Tunnelling or a crossing off the line can make a real activation energy far lower, and a repulsive centre's field adds to it. Marcus's is (released − λ)²/4λ, for the mean relaxation energy λ, where the two are within twofold. A capture is inverted if it releases more than the final charge's relaxation energy. Light's energies are vertical ones, between the level and that band's edge. They're given where they lie in the gap and both charges keep the carrier on the defect, and don't show that it glows. A width is at half height, for a Gaussian. It takes one vibration along the line for all those in the cell, and so is narrower than they would give wherever soft and stiff ones both take part. A cross-section is for direct capture by many phonons alone, into one final structure, and is the coefficient over √(3kT/m), with the density-of-states mass. It leaves out capture through excited or hydrogen-like states, other vibrations, Auger capture and light, so a real one can be far larger. The carrier is taken to be in its band, though many oxides trap holes by themselves. A host's atom between the sites, with an empty site beside it, has sometimes just swung aside by about 1 Å, with its bonds whole. A small v is a vacancy.", "notes_with_values_in_HSE06_unless_they_name_another_method": ["In this host HSE06 traps a hole with no defect, about 0.35 eV from its band's edge. So a defect binds one only by as much as its level is deeper than that.", "Some of these results are doubtful; see the notes after them."], "band_gap_eV": {"HSE06": 5.62, "DD-r²SCAN": 6.33, "HISS": 6.49, "r²SCAN": 4.47}, "level_above_valence_band_eV": {"HSE06": 0.97, "DD-r²SCAN": 1.38, "HISS": 1.52, "r²SCAN": 0.65}, "distance_between_the_minima_u½Å": {"HSE06": 2.99, "DD-r²SCAN": 3.12, "HISS": 3.29, "r²SCAN": 3.1}, "longest_move_of_an_atom_Å": {"HSE06": 0.13, "DD-r²SCAN": 0.14, "HISS": 0.15, "r²SCAN": 0.28}, "part_of_each_relaxation_energy_from_ions_beyond_the_cell_eV": 0.29, "states": [{"charge": -1, "net_spin_μB": 1, "structure_in_HSE06": "One W lies on a 7-fold site of Hf, with 7 O at 1.75 to 2.67 Å. A 7-fold site of Zr is empty, 3.56 Å from the W.", "relaxation_energy_eV": {"HSE06": 0.86, "DD-r²SCAN": 0.98, "HISS": 1.14, "r²SCAN": 0.75}, "phonon_energy_meV": {"HSE06": 27, "DD-r²SCAN": 28, "HISS": 29, "r²SCAN": 27}, "Huang_Rhys_factor": {"HSE06": 25.0, "DD-r²SCAN": 28.0, "HISS": 33.0, "r²SCAN": 20.0}}, {"charge": -2, "net_spin_μB": 0, "structure_in_HSE06": "One W lies on a 7-fold site of Hf, with 7 O at 1.75 to 2.67 Å. A 7-fold site of Zr is empty, 3.56 Å from the W.", "relaxation_energy_eV": {"HSE06": 1.25, "DD-r²SCAN": 1.34, "HISS": 1.47, "r²SCAN": 1.36}, "phonon_energy_meV": {"HSE06": 31, "DD-r²SCAN": 32, "HISS": 32, "r²SCAN": 30}, "Huang_Rhys_factor": {"HSE06": 34.0, "DD-r²SCAN": 37.0, "HISS": 41.0, "r²SCAN": 39.0}}], "electron_capture": {"reaction": "W_Hf–v_Zr(-1) + e⁻ → W_Hf–v_Zr(-2)", "centre": "repulsive", "energy_released_eV": {"HSE06": 4.65, "DD-r²SCAN": 4.95, "HISS": 4.97, "r²SCAN": 3.82}, "barrier_rests_on_an_extended_curve_in": "r²SCAN", "barrier_on_the_curves_eV": {"DD-r²SCAN": "over 2.5"}, "Marcus's_barrier_eV": {"HSE06": "over 2.5", "DD-r²SCAN": "over 2.5", "HISS": "over 2.5", "r²SCAN": 1.81}, "emitted_light_eV": {"HSE06": 3.4, "DD-r²SCAN": 3.61, "HISS": 3.5, "r²SCAN": 2.46}, "its_width_at_0_K_eV": {"HSE06": 0.54, "DD-r²SCAN": 0.55, "HISS": 0.57, "r²SCAN": 0.58}, "absorbed_light_that_frees_the_carrier_eV": {"HSE06": 5.5, "DD-r²SCAN": 5.92, "HISS": 6.11}, "doubts_on_the_cross_section": "In HSE06 the capture releases over three times its relaxation energy, where one vibration gives far too little, and other routes usually take over.", "direct_multiphonon_cross_section_at_300_K_cm²": {"HSE06": "under 1e-24", "DD-r²SCAN": "under 1e-24", "HISS": "under 1e-24"}, "in_HSE06": {"coupling_eV_per_u½Å": 0.0051, "coupling_taken_at": "W_Hf–v_Zr(-1)", "Sommerfeld_factor_at_300_K": 0.015}}, "hole_capture": {"reaction": "W_Hf–v_Zr(-2) + h⁺ → W_Hf–v_Zr(-1)", "centre": "attractive", "energy_released_eV": {"HSE06": 0.97, "DD-r²SCAN": 1.38, "HISS": 1.52, "r²SCAN": 0.65}, "barrier_rests_on_an_extended_curve_in": "HSE06, DD-r²SCAN and HISS", "barrier_on_the_curves_eV": {"HSE06": 0.0, "DD-r²SCAN": 0.03, "HISS": 0.01, "r²SCAN": 0.01}, "Marcus's_barrier_eV": {"HSE06": 0.0, "DD-r²SCAN": 0.01, "HISS": 0.01, "r²SCAN": 0.04}, "emitted_light_eV": {"HSE06": 0.12, "DD-r²SCAN": 0.41, "HISS": 0.39}, "absorbed_light_that_frees_the_carrier_eV": {"HSE06": 2.22, "DD-r²SCAN": 2.72, "HISS": 2.99, "r²SCAN": 2.01}, "doubts_on_the_cross_section": "A value over 1.7e-14 cm² passes what s-wave scattering allows at 300 K, so it only shows that the capture is very fast.", "direct_multiphonon_cross_section_at_300_K_cm²": {"HSE06": 4.3e-14, "DD-r²SCAN": 2.3e-14, "HISS": 3.6e-14}, "its_range_among_the_hybrids_in_decades": 0.3, "in_HSE06": {"coupling_eV_per_u½Å": 0.0084, "coupling_taken_at": "W_Hf–v_Zr(-1)", "Sommerfeld_factor_at_300_K": 18.0, "coefficient_at_300_K_cm³_per_s": 3.2e-07, "cross_section_cm²": {"150 K": 9.5e-14, "450 K": 2.6e-14}, "its_activation_energy_near_300_K_eV": -0.03}}, "agreement_between_methods": {"the_level_lies": {"in the gap's lower half": "HSE06, DD-r²SCAN, HISS and r²SCAN"}, "the_lower_barrier_on_the_curves_is": {"the hole's": "HSE06, DD-r²SCAN, HISS and r²SCAN"}, "the_electron's_capture_is": {"inverted": "HSE06, DD-r²SCAN, HISS and r²SCAN"}, "the_hole's_capture_is": {"inverted": "HSE06, DD-r²SCAN and HISS", "not inverted": "r²SCAN"}, "range_of_λ_among_the_hybrids_as_percent_of_its_mean": 21}, "atoms_in_HSE06": {"orbital_that_takes_the_carrier": "By Löwdin's projections at x = 0.5 and one k-point, which can make like atoms differ, it has 58% on O10 (mostly p), 7% on O14 (mostly p), 7% on O9 (mostly p) and 7% on O11 (mostly p), and 4% on the half of the atoms that is furthest from the defect.", "bonds_and_near_distances_that_change_most_Å_from_-1_to_-2": ["O10–Hf1 2.224 → 2.072", "Zr1–O10 2.168 → 2.039", "O9–O11 4.367 → 4.481", "O10–Hf2 2.228 → 2.121", "Zr1–O17 2.115 → 2.215", "O9–O10 2.685 → 2.782", "Hf1–O15 2.146 → 2.231", "Hf2–O16 2.145 → 2.219", "O10–O7 2.811 → 2.875"], "shortest_distances_between_a_vacancy's_neighbours_Å": ["O–O 2.70 → 2.73 (2.54 in the perfect crystal)", "O–O 2.69 → 2.78 (2.56 in the perfect crystal)", "O–O 2.74 → 2.73 (2.56 in the perfect crystal)", "O–O 2.75 → 2.77 (2.53 in the perfect crystal)", "O–O 2.81 → 2.88 (2.66 in the perfect crystal)", "O–O 2.86 → 2.85 (2.73 in the perfect crystal)"], "columns": "atom | place at x = 0, in Å from the defect's middle | move to x = 1, in Å | moments at x = 0 and 1, in μB | Bader charges likewise", "nearest_atoms": ["W1 | 0.23 -1.29 -1.20 | 0.00 0.00 0.00 | 0.00 0.00 | 3.18 3.17", "O1 | 0.66 -0.46 0.28 | 0.00 0.00 0.01 | 0.00 0.00 | -1.03 -1.03", "O2 | -0.73 0.00 -2.03 | 0.00 0.00 0.00 | 0.00 0.00 | -1.20 -1.20", "O3 | -1.08 -2.39 -0.25 | 0.01 -0.01 -0.01 | 0.00 0.00 | -1.31 -1.31", "O4 | 1.85 -0.42 -1.99 | 0.00 0.00 0.01 | 0.00 0.00 | -1.32 -1.32", "O5 | 1.02 -2.63 -2.49 | 0.00 0.00 0.00 | 0.00 0.00 | -1.33 -1.33", "O6 | 1.44 -2.74 -0.05 | 0.01 0.00 0.00 | 0.00 0.00 | -1.37 -1.37", "O7 | 1.27 2.38 2.55 | 0.02 -0.02 -0.02 | 0.02 0.00 | -1.31 -1.32", "O8 | -2.11 0.20 0.39 | 0.01 -0.01 -0.01 | 0.00 0.00 | -1.28 -1.28", "O9 | -1.49 2.83 -0.13 | 0.00 0.01 -0.06 | 0.05 0.00 | -1.32 -1.35", "O10 | -1.51 2.79 2.56 | -0.04 -0.02 0.04 | 0.75 0.00 | -0.85 -1.33", "O11 | -0.84 0.31 3.38 | 0.01 -0.03 0.05 | 0.04 0.00 | -1.29 -1.31", "O12 | 1.50 2.46 -0.18 | 0.00 0.00 -0.01 | 0.00 0.00 | -1.32 -1.32", "O13 | -1.61 -2.51 -2.70 | 0.00 0.00 0.00 | 0.00 0.00 | -1.35 -1.35", "Hf1 | -2.52 1.25 3.80 | 0.05 0.08 -0.04 | 0.00 0.00 | 2.76 2.75", "Hf2 | 0.18 3.63 3.73 | -0.10 -0.06 -0.06 | 0.00 0.00 | 2.77 2.77", "Zr1 | -2.90 3.65 1.13 | 0.09 -0.05 0.09 | 0.00 0.00 | 2.73 2.73", "O14 | -3.38 4.62 3.04 | -0.09 0.09 0.00 | 0.06 0.00 | -1.36 -1.38", "O15 | -2.09 0.36 5.70 | 0.00 0.00 0.03 | 0.00 0.00 | -1.36 -1.36", "O16 | 0.63 4.65 5.57 | -0.02 -0.01 -0.03 | 0.00 0.00 | -1.37 -1.37", "O17 | -4.65 4.64 0.47 | 0.02 -0.01 0.01 | 0.00 0.00 | -1.37 -1.37"]}, "curves_in_HSE06": {"columns": "x | Q in u½Å | the cell's energy in eV above its own minimum, of W_Hf–v_Zr(-1) | of W_Hf–v_Zr(-2). Brackets mark a point that the curve leaves out, as one charge's electrons are changing their state there or before it, and a dash one that wasn't obtained.", "points": ["-1.80 | -5.39 | 2.598 | 6.609", "-1.32 | -3.96 | 1.399 | 4.716", "-0.87 | -2.60 | 0.603 | 3.151", "-0.44 | -1.30 | 0.149 | 1.915", "0.00 | 0.00 | 0.000 | 0.961", "0.25 | 0.75 | 0.047 | 0.552", "0.50 | 1.50 | 0.180 | 0.250", "0.75 | 2.24 | 0.374 | 0.064", "1.00 | 2.99 | (0.571) | 0.000", "1.37 | 4.11 | (0.857) | 0.150", "1.74 | 5.20 | – | 0.614", "2.10 | 6.29 | – | 1.416", "2.47 | 7.38 | – | 2.619"]}, "repeats": {"HSE06_in_96_sites_at_one_k_point": {"note": "A relaxation energy is a rough one, from an extended curve.", "level_above_valence_band_eV": 0.98, "distance_u½Å": 3.02, "relaxation_energies_eV": [1.04, 1.25], "barriers_eV": {"electron": 2.23, "hole": 0.0}}}, "host_crystal": {"primitive_cell_Å": ["0.0000 5.0511 0.0000", "-0.0077 0.0000 5.0781", "5.2654 0.0000 -0.0080"], "supercell_matrix": [[-2, 1, -1], [1, -2, -1], [-1, -2, 1]], "nearest_image_Å": 12.5, "means_over_directions_in_r²SCAN": {"optical_permittivity": 4.88, "static_permittivity": 23.6, "mean_longitudinal_optical_phonon_meV": 83}, "masses_of_one_band_and_valley_in_HSE06": {"electron": {"density_of_states": 1.8, "harmonic_mean": 1.8}, "hole": {"density_of_states": 2.5, "harmonic_mean": 1.7}}}, "notes_on_the_results": {"notes_with_values_in_HSE06_unless_they_name_another_method": ["This W_Hf–v_Zr(-1) lies 0.51 eV above the lowest that was found at that charge, and so is metastable. The level between the two charges' lowest states is at 1.48 eV from the valence band's edge.", "W_Hf–v_Zr(-1) is never the lowest charge (a negative U), by at least 0.17 eV: 0 and -2 are equal at 1.65 eV from the valence band's edge.", "In HSE06, DD-r²SCAN and HISS the carrier changes its orbital on the defect between the minima. The curves keep to one orbital, so barriers beyond that change are less sure.", "In r²SCAN an atom ended over 0.25 Å from its start, so the values are for another structure than HSE06's."]}, "run_times": ["HSE06 relaxation and search for lower electronic states in our DFT code, 4 runs (143 atoms): 28 to 46 s each on one H100.", "HSE06 in our DFT code: both charges' relaxations, the points of both curves, and the searches for lower electronic states, 2 runs (95 to 143 atoms): 139 to 204 s each on one H100.", "HSE06 relaxation of the perfect supercell, and band edges in the primitive cell, in our DFT code, 2 runs (96 to 144 atoms): 12 to 24 s each on one H200.", "HSE06 electron–phonon couplings with the band edges in our DFT code (143 atoms): 151 s on one H100.", "DD-r²SCAN in our DFT code: both charges' relaxations, the points of both curves, and the searches for lower electronic states (143 atoms): 266 s on one H100.", "DD-r²SCAN relaxation of the perfect supercell, and band edges in the primitive cell, in our DFT code (144 atoms): 24 s on one H200.", "HISS in our DFT code: both charges' relaxations, the points of both curves, and the searches for lower electronic states (143 atoms): 365 s on one H100.", "HISS relaxation of the perfect supercell, and band edges in the primitive cell, in our DFT code (144 atoms): 34 s on one H200.", "r²SCAN in our DFT code: both charges' relaxations, the points of both curves, and the searches for lower electronic states (143 atoms): 970 s on 32 vCPUs (Intel Xeon 6975P-C).", "r²SCAN relaxation of the perfect supercell, and band edges in the primitive cell, in our DFT code (144 atoms): 17 s on 32 vCPUs (AMD EPYC)."]}